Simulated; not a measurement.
{"formula": "NbFePt3", "space_group": "C2/c", "property": "relaxed structure and formation energy", "method": {"name": "r²SCAN", "program": "our DFT code", "known_error": "On magnetic metals in our tests, it missed measured formation enthalpies by 0.08 eV per atom and volumes by 2% on average. Its competing phases and elements may have used any of our builds. Put on one zero, their energies agreed within 0.13 meV per atom in nine of ten, but about one magnetic run in fifty ended in another state."}, "notes": ["A learned potential took the relaxation's first steps, and DFT finished it. No distortion of lower symmetry was looked for, except any that an order of spins or orbitals brings, so the crystal may be unstable against one.", "The values with spin–orbit coupling rest on a further run, with no atom moved and the spins started along c. All the others leave it out. In our tests on six compounds, our DFT code and VASP differed by 0.01 eV per atom on average in the coupling's effect on the formation energy.", "The hull is built from a list of measured and predicted phases of these elements, in the same method. Most of those were relaxed by a learned potential and then loosely by DFT, which in a few left the potential's cell as it was.", "In our tests the cohesive energies of 22 transition metals missed by 0.4 eV per atom on average, and a compound carries its elements' errors in proportion.", "The states at the Fermi level are averaged over about 0.1 eV.", "A label such as Pt1 counts that element's sites, in the structure's order.", "The formation energy is relative to bcc Nb, ferromagnetic bcc Fe and fcc Pt.", "Our list of phases has no other structure of this formula, so none was compared.", "r²SCAN puts the magnetic metals Cr, Fe and Co too low in energy beside many of their compounds, so one that has been made can seem unstable, most of all where that element is among its competing phases. In our tests, the formation energies of CoSb, Co₂P, Zr₂Co, HfCo₂, FeGe, FeSi and Cr₃Si lay about 0.1 to 0.2 eV per atom above measured ones, but those of Pt's alloys with Cr or Fe (CrPt₃, FePt, FePt₃ and Fe₃Pt) lay about as far below.", "r²SCAN can give a metal moments that are too large, or that the real one lacks, and can choose the wrong order."], "structure": {"cell": {"a": 4.781, "b": 14.087, "c": 4.771, "beta": 109.28}, "sites": [["Nb", "4e", 0, 0.1469, 0.25], ["Fe", "4e", 0, 0.3571, 0.25], ["Pt", "4e", 0, 0.5543, 0.25], ["Pt", "4e", 0, 0.7497, 0.25], ["Pt", "4e", 0, 0.9465, 0.25]], "relaxed_in": "r²SCAN", "before_relaxation": {"source": "a calculated one from the Alexandria database", "space_group": "C2/c", "cell": {"a": 4.829, "b": 14.067, "c": 4.817, "beta": 109.84}, "sites": [["Nb", "4e", 0, 0.1488, 0.25], ["Fe", "4e", 0, 0.3569, 0.25], ["Pt", "4e", 0, 0.5535, 0.25], ["Pt", "4e", 0, 0.7492, 0.25], ["Pt", "4e", 0, 0.946, 0.25]]}}, "values": {"formation_energy_eV_per_atom": -0.543, "energy_above_hull_meV_per_atom": 55, "cohesive_energy_eV_per_atom": 6.17, "band_gap_eV": 0.0, "states_at_fermi_level_per_eV_per_atom": 0.57, "unenhanced_sommerfeld_coefficient_mJ_per_K2_per_mol_of_atoms": 1.33, "density_g_per_cm3": 16.08, "volume_Å3_per_atom": 15.16, "magnetic_order": "ferromagnetic", "kind_of_order_is_decided_in_this_method": true, "net_moment_μB_per_formula_unit": 3.17, "formation_energy_with_spin_orbit_eV_per_atom": -0.526, "band_gap_with_spin_orbit_eV": 0.0, "states_at_fermi_level_with_spin_orbit_per_eV_per_atom": 0.57, "dimensions_of_bonding": 3, "is_polar": false, "nearest_neighbours_Å": {"Fe–Pt": 2.69, "Nb–Pt": 2.72, "Pt–Pt": 2.75}, "neighbours": {"Nb": "9 Pt at 2.72 to 2.82 Å and 3 Fe (2 at 2.76 and 1 at 2.96 Å) [cuboctahedron]", "Fe": "9 Pt at 2.69 to 2.83 Å and 3 Nb (2 at 2.76 and 1 at 2.96 Å) [cuboctahedron]", "Pt1": "3 Fe (2 at 2.69 and 1 at 2.78 Å), 2 Nb at 2.72 Å and 7 Pt (1 at 2.75, 2 at 2.76 and 4 at 2.83 Å) [cuboctahedron]", "Pt2": "4 Pt (1 at 2.75, 2 at 2.76 and 1 at 2.77 Å), 4 Nb (2 at 2.79 and 2 at 2.80 Å) and 4 Fe (2 at 2.82 and 2 at 2.83 Å) [cuboctahedron]", "Pt3": "2 Fe at 2.70 Å, 3 Nb (2 at 2.72 and 1 at 2.82 Å) and 7 Pt at 2.76 to 2.83 Å [cuboctahedron]"}, "lowest_mixture_of_other_formulas": [{"formula": "NbPt2", "space_group": "Immm", "share_of_atoms": 0.6, "formation_energy_eV_per_atom": -0.77, "structure_is_from": "the Materials Project"}, {"formula": "FePt", "space_group": "P4/mmm", "share_of_atoms": 0.4, "formation_energy_eV_per_atom": -0.341, "structure_is_from": "the Materials Project"}], "energy_above_that_mixture_meV_per_atom": 55}, "run_times": {"relaxation_and_ground_state": ["The learned potential PET-OMat, first guess at the structure, which DFT may not use (10 atoms): 7 s on 4 vCPUs (AMD EPYC).", "Our DFT code, r²SCAN single point, 2 runs (10 atoms): 15 s (60 k-points, spin-polarised) and 16 s (240 k-points, light settings) on 4 vCPUs (AMD EPYC).", "Our DFT code, r²SCAN single point, 19 runs (spin-polarised): from 10 s (10 atoms, 240 k-points, light settings) to 2.1 min (40 atoms, 192 k-points) on 16 vCPUs, summing to 9.0 min.", "Our DFT code, r²SCAN relaxation, 3 runs (spin-polarised): from 29 s (10 atoms, 240 k-points, 7 steps) to 90 s (40 atoms, 64 k-points, 4 steps) on 16 vCPUs, summing to 2.7 min.", "Our DFT code, r²SCAN single point with band energies (10 atoms, 768 k-points, bands at 474 k-points, spin-polarised): 52 s on 16 vCPUs (AMD EPYC).", "Our DFT code, r²SCAN single point with density of states (10 atoms, 160 k-points, 1,280-point k-mesh for the density of states, spin-polarised): 21 s on 16 vCPUs (AMD EPYC).", "Our DFT code, r²SCAN+SOC single point with density of states (10 atoms, 160 k-points, 1,280-point k-mesh for the density of states): 76 s on 16 vCPUs (AMD EPYC).", "Together these used 3.8 vCPU-hours."]}}